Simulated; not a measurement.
{"formula": "Pd5Cu2", "space_group": "C2/c", "property": "magnetic ground state among collinear orders", "method": {"name": "r²SCAN", "program": "dft", "known_error": "On metals with no moment on V to Ni or in an f shell in our tests, it told rightly whether a magnet has a net moment or is an antiferromagnet in 4 of 7, gave moments to 7 of 18 that have no magnetic order, and made weak magnets' moments several times too large. Its competing phases and elements may have used any of our builds. Put on one zero, their energies agreed within 0.13 meV per atom in nine of ten, but about one magnetic run in fifty ended in another state."}, "notes": ["The moments are spins alone, and a site's is that within a sphere whose radius is about 0.4 of its atom's shortest bond.", "A label such as Pd1 counts that element's sites, in the structure's order."], "caution": "Some of these results are doubtful; see the notes after them.", "structure": {"cell": {"a": 12.112, "b": 4.651, "c": 7.011, "beta": 93.34}, "sites": [["Pd", "4e", 0, 0.1817, 0.25], ["Pd", "8f", 0.1366, 0.1756, 0.9624], ["Pd", "8f", 0.215, 0.3327, 0.3219], ["Cu", "8f", 0.0704, 0.3279, 0.6078]], "relaxed_in": "r²SCAN", "starting_structure": "a calculated one from the Alexandria database"}, "values": {"magnetic_order": "ferromagnetic", "kind_of_order_is_decided_in_this_method": false, "net_moment_μB_per_formula_unit": 0.98, "magnetisation_T": 0.12, "site_moments_μB": {"Pd1": 0.18, "Pd2": 0.19, "Pd3": 0.21}, "spin_polarisation_at_fermi_level_percent": -48, "list_of_orders": [{"order": "parallel spins", "energy_meV_per_magnetic_atom": 0}, {"order": "no moments", "energy_meV_per_magnetic_atom": 2.9}]}, "ground_state": {"method": "r²SCAN", "program": "dft", "energy_above_hull_meV_per_atom": 34}, "notes_on_the_results": {"notes": ["By their coarse meshes of k-points, the list's energies can be several meV off.", "The polarisation is averaged over about 0.1 eV, and is negative since it favours the minority spin.", "The magnetic order is undecided, since the lowest states are too close to rank with confidence. One of them has no moments, and the values are for another. DFT often gives a metal weak moments that the real one lacks, so this one's may not be real.", "This is the lowest state found from seven collinear starts. The list's distances and energies, per Pd, are from rougher runs with fewer k-points, on the structure relaxed from parallel spins. With the two compared states relaxed and with the full k-points, the best other state lies 2.9 meV per Pd higher."]}}